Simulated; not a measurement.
{"formula": "Na2AgICl6", "space_group": "P1", "property": "refractive index and optical absorption", "method": {"name": "r²SCAN+rVV10 by independent particles, moved to HSE06's gap, without excitons, local fields, phonons or spin–orbit coupling", "program": "dft", "known_error": "In our tests on 54 crystals with direct gaps over 1.2 eV, it missed the refractive index measured below the gap by 3% on average, while Abbe numbers were about a quarter too high, and absorption near the edge was often only half the measured."}, "notes": ["Local fields, which are strong in a molecule or a molecular ion, would lower the index most along its bonds, and can halve the birefringence. If p, d or f levels of I form a band edge, spin–orbit coupling mixes them, which can brighten a weak or forbidden transition, though not one that parity forbids, and can shrink the spread between polarisations.", "The onsets share the error of HSE06's gap. In our tests on 80 compounds of Cu or Ag, HSE06 missed the measured gap by 0.35 eV on average, and was usually too narrow.", "Coordinates of k are in the reciprocal axes of the conventional cell.", "The remaining notes are on the crystal's structure and ground state.", "r²SCAN+rVV10 puts Cu's and Ag's filled d levels too high, so such a compound's gap is typically 1 to 2 eV too narrow, and can close."], "caution": "Some of these results are doubtful; see the notes after them.", "structure": {"cell": {"a": 6.89, "b": 6.647, "c": 7.404, "alpha": 84.75, "beta": 66.13, "gamma": 62.72}, "sites": [["Na", "1a", 0, 0, 0], ["Na", "1a", 0.0927, 0.4712, 0.4707], ["Ag", "1a", 0.4536, 0.7733, 0.42], ["I", "1a", 0.4459, 0.272, 0.9182], ["Cl", "1a", 0.0646, 0.8063, 0.6605], ["Cl", "1a", 0.2213, 0.0992, 0.2009], ["Cl", "1a", 0.3333, 0.127, 0.6869], ["Cl", "1a", 0.5497, 0.4091, 0.1684], ["Cl", "1a", 0.6641, 0.437, 0.6484], ["Cl", "1a", 0.8607, 0.7277, 0.2423]], "relaxed_in": "r²SCAN+rVV10", "starting_structure": "a calculated one from the Alexandria database"}, "values": {"refractive_index_at_long_wavelengths": 2.21, "electronic_permittivity": 5.03, "refractive_index_at_589_nm": 2.86, "refractive_index_at_589_nm_by_polarisation": {"at 53° from a": 1.75, "at 37° from b": 2.54, "at 21° from c": 4.15}, "birefringence_at_long_wavelengths": 0.989, "birefringence_at_589_nm": 2.4, "abbe_number": null, "onset_of_direct_absorption_at_1_per_μm_eV": 1.82, "onset_above_band_gap_eV": 0.02, "onset_of_direct_absorption_at_10_per_μm_eV": 1.89, "direct_absorption_at_589_nm_per_μm": 19, "efficiency_of_an_ideal_solar_cell_0.5_μm_thick_by_direct_absorption_percent": 26.4}, "ground_state": {"method": "r²SCAN+rVV10", "program": "dft", "energy_above_hull_meV_per_atom": 70, "magnetic_order": "none"}, "notes_on_the_results": {"notes": ["Every transition is moved up by 0.68 eV, which makes the least direct gap 1.82 eV, as in HSE06. That is also its band gap, to within 0.02 eV.", "The transition across r²SCAN+rVV10's least direct gap, at a point near k = (0.26, −0.04, 0), is weak: its Kane energy 2|p|²/m is 0.94 eV, as a mean over polarisations. The first transition at that point whose mean Kane energy is 1 eV or more lies 1.20 eV higher. But absorption is strong just above that gap, so the transition across the least direct gap doesn't describe the edge.", "Some polarisation reaches 1 per μm at 1.82 eV, and at 2.86 eV all of them do, a spread of 1.04 eV. The first polarisation lies at 37° from b and the last at 49° from a, 81° apart.", "Up to 9 eV, the mean ε₂, smoothed by 0.1 eV, has peaks of 6.3 at 2.1 eV, 4.3 at 3.1 eV, 4.3 at 4.5 eV and 2.7 at 5.9 eV.", "Light of 589 nm lies above the direct gap, so the index there is the real part of a complex one, which we haven't tested and which can change fast with the wavelength. The mean index doesn't rise from 656 nm to 486, where it is 2.99 and 2.09, so it has no Abbe number.", "The mean indices, the absorption, its onsets and the efficiency are from n and k averaged over the three principal polarisations, whose permittivities are the eigenvalues of the complex tensor. The electronic permittivity is the mean of those eigenvalues in the static limit, and so needn't be the mean index squared. At 589 nm the three polarisations have indices of 1.78, 2.60 and 4.20, and coefficients 4πk/λ of 0.63, 1.2 and 55 per μm. The principal polarisations aren't all linear here, so their indices differ from those of linear ones, which give the birefringence. The onsets that are given for single polarisations are for linear ones, which needn't be these. Where the polarisations differ much, a real film or powder can be far from their mean, depending on its grains' size and orientation.", "Sunlight (AM1.5G) offers 19.7 mA/cm² above the band gap of 1.80 eV, of which a film 500 nm thick on a mirror, with no reflection at its front, absorbs 19.1. With only the radiative loss of a perfect absorber with that gap, a film's efficiency would be 26.4%.", "Spin–orbit coupling, which is left out, narrows the least direct gap by 0.07 eV, and may move the onsets by as much.", "The remaining notes are on the crystal's structure and ground state.", "The crystal's relaxation moved far from the starting structure."]}, "run_times": {"this_property": ["HSE06 single point with band energies (10 atoms, 4×4×4 k-mesh, bands at 2 k-points): 26 s on 32 vCPUs (Intel Xeon).", "r²SCAN+rVV10 single point with independent-particle optics (10 atoms, 64 k-points, 98 bands, k·p interpolation between the k-points): 82 s on 4 vCPUs (Intel Xeon).", "r²SCAN+rVV10 single point with independent-particle optics (10 atoms, 64 k-points, 1 k-point for the optics, 16 empty bands): 69 s on 4 vCPUs (Intel Xeon).", "Together these used 24 vCPU-minutes."]}}